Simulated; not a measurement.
{"formula": "RuOF", "space_group": "P4_2/m", "property": "refractive index and optical absorption", "method": {"name": "r²SCAN by independent particles, moved to HSE06's gap, without excitons, local fields, phonons or spin–orbit coupling", "program": "dft", "known_error": "We have no test on magnets, and in our tests on 54 other crystals with direct gaps over 1.2 eV, it missed the refractive index measured below the gap by 3% on average."}, "notes": ["The onsets share the error of HSE06's gap. In our one test on a magnet of a 4d or 5d metal HSE06's gap was about 2 eV wider than the measured one, and in 44 magnetic insulators of 3d metals it missed by 0.7 eV on average.", "The remaining notes are on the crystal's structure and ground state.", "r²SCAN can choose the wrong magnetic order, or give one to a crystal that really has none."], "caution": "Some of these results are doubtful; see the notes after them.", "values": {"refractive_index_at_long_wavelengths": 3.14, "electronic_permittivity": 9.89, "refractive_index_at_589_nm": 2.48, "refractive_index_at_589_nm_by_polarisation": {"across c": 2.97, "along c": 1.86}, "birefringence_at_long_wavelengths": 0.172, "birefringence_at_589_nm": 1.107, "abbe_number": null, "onset_of_direct_absorption_at_1_per_μm_eV": 1.78, "onset_above_band_gap_eV": 0.0, "onset_of_direct_absorption_at_10_per_μm_eV": 1.79, "direct_absorption_at_589_nm_per_μm": 28, "efficiency_of_an_ideal_solar_cell_0.5_μm_thick_by_direct_absorption_percent": 27.5}, "structure": {"cell": {"a": 6.662, "c": 3.118}, "sites": [["Ru", "4j", 0.2281, 0.2352, 0], ["O", "4j", 0.244, 0.9524, 0], ["F", "4j", 0.247, 0.5524, 0]], "relaxed_in": "r²SCAN", "starting_structure": "a calculated one from the Alexandria database"}, "ground_state": {"method": "r²SCAN", "program": "dft", "energy_above_hull_meV_per_atom": 72, "magnetic_order": "antiferromagnetic"}, "notes_on_the_results": {"notes": ["Every transition is moved up by 1.31 eV, which makes the least direct gap 1.78 eV, as in HSE06. That is also its band gap.", "The transition across r²SCAN's least direct gap is weak: its Kane energy 2|p|²/m is 0.05 eV, as a mean over polarisations (0.06 across c and 0.03 along c). Several states lie at each end, and the Kane energy is summed over those at one end. No transition at that point up to 3.0 eV higher has a mean Kane energy of 1 eV. But absorption is strong just above that gap, so the transition across the least direct gap doesn't describe the edge.", "Up to 9 eV, the mean ε₂, smoothed by 0.1 eV, has peaks of 15 at 1.9 eV, 13 at 2.9 eV and 7.1 at 5.1 eV.", "Light of 589 nm lies above the direct gap, so the index there is the real part of a complex one, which we haven't tested and which can change fast with the wavelength. The mean index doesn't rise from 656 nm to 486, where it is 4.48 and 3.89, so it has no Abbe number.", "Sunlight (AM1.5G) offers 20.2 mA/cm² above the band gap of 1.78 eV, of which a film 500 nm thick on a mirror, with no reflection at its front, absorbs 20.2. With only the radiative loss of a perfect absorber with that gap, a film's efficiency would be 27.5%. That is as uncertain as the absorption near the edge.", "The shift exceeds the gap that it corrects, so the strength of the absorption near the edge is uncertain. Where that absorption is strong, the index is uncertain too, even at long wavelengths. In a magnet one shift for all transitions is crude, and those within an ion's own shell, which colour many such crystals, are missing.", "The remaining notes are on the crystal's structure and ground state.", "Without a U, the gap in r²SCAN of a compound with moments on an open d shell can be several times too narrow.", "The ground state leaves out spin–orbit coupling, which is strong on Ru, and can change or remove the moments, and with them the order and any gap."]}, "run_times": {"this_property": ["HSE06 single point with band energies (24 atoms, 32 k-points, bands at 1 k-point, spin-polarised): 34 s on 16 vCPUs (AMD EPYC).", "r²SCAN single point with independent-particle optics (24 atoms, 320 k-points, 160-point k-mesh for the optics, 220 bands, k·p interpolation between the k-points, spin-polarised): 73 s on 16 vCPUs (AMD EPYC).", "r²SCAN single point with independent-particle optics (24 atoms, 320 k-points, 1 k-point for the optics, 68 empty bands, spin-polarised): 49 s on 16 vCPUs (AMD EPYC).", "Together these used 42 vCPU-minutes."]}}